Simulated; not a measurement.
{"title": "H* + H* → H₂(g), at the two atoms of one dimer (Si–H and Si–H) on H-covered Si(001)-2×1, with one Sn atom in the nearest like top site that isn't bonded to the site", "sort": "recombinative desorption", "process": "epitaxy on Si from the vapour, or its doping, pretreatment or contamination", "equation": "H* + H* → H₂(g)", "surface": "H-covered Si(001)-2×1, with one Sn atom in the nearest like top site that isn't bonded to the site: rows of dimers, eight to a cell. Each dangling bond bears H. The site is the two atoms of one dimer (Si and Si), which each bear H. In the equation, * marks a group on the surface.", "series": [{"series": "recombinative desorption, as a guest atom changes (reaction: H* + H* → H₂(g); crystal: Si; face: (001)-2×1; cover of the other sites: H; at the two atoms of one dimer (Si–H and Si–H))", "what_changes": "a guest atom", "here": "with one Sn atom in the nearest like top site that isn't bonded to the site"}, {"series": "recombinative desorption, as the cover of the other sites changes (reaction: H* + H* → H₂(g); crystal: Si; face: (001)-2×1; a guest atom: with one Sn atom in the nearest like top site that isn't bonded to the site; at the two atoms of one dimer (Si–H and Si–H))", "what_changes": "the cover of the other sites", "here": "H"}, {"series": "recombinative desorption, as the reaction changes (crystal: Si; face: (001)-2×1; cover of the other sites: H; site: the two atoms of one dimer; a guest atom: with one Sn atom in the nearest like top site that isn't bonded to the site)", "what_changes": "the reaction", "here": "H* + H* → H₂(g), at the two atoms of one dimer (Si–H and Si–H)"}, {"series": "recombinative desorption, as the site changes (reaction: H* + H* → H₂(g); crystal: Si; face: (001)-2×1; cover of the other sites: H; a guest atom: with one Sn atom in the nearest like top site that isn't bonded to the site)", "what_changes": "the site", "here": "at the two atoms of one dimer (Si–H and Si–H)"}], "method": {"slab": "The slab has 7 atomic layers, and was built at the bulk's r²SCAN+rVV10 lattice constants. Its lowest two layers are held, as is the underside's ending of H. The top's reconstruction and cover were chosen, and weren't tested against others. For this record DFT relaxed all but the 64 held atoms of the slab's 160 (SnSi₁₁₁H₄₈), in a periodic cell of 15.37 by 15.37 Å at 90° (2.36 nm²) that is 25 Å high.", "dft": "Plane-wave PAW DFT in our DFT code, with a cutoff of 510 eV (around which the plane waves fade out), the single k-point (0.25, 0.25), Gaussian smearing of 0.02 eV and a dipole correction. Each gas is one molecule in a box, at the same cutoff. Structures were converged on r²SCAN+rVV10's own forces, to 0.03 eV/Å unless a doubt says otherwise, by our optimiser, in which a learned potential only chooses the next point. Each energy is then a single point with a search for lower electronic states, magnetic ones included. The values in HSE06-D3(BJ), rev-vdW-DF2 and RPBE are such single points on r²SCAN+rVV10's structures, and not those methods' own minima or saddles. RPBE has no dispersion term, so can put a state that dispersion binds, as it does a large adsorbed molecule, far too high.", "search": "Paths were searched with the potential PET-MAD (PET-MAD-S 1.6, learned from r²SCAN without spin), with D3(BJ) added. From 3 choices of reacting atoms it relaxed 96 poses with the bonds half made, tried to climb from 3 of them to saddles, and drove the bonds from 10 other starts, and found 13 paths, repeats included. 3 of the lowest paths were then tried in DFT. The record gives one that runs downhill from the gas if there is one, and otherwise the lowest, preferring those without side reactions. Each saddle has a negative curvature in DFT, and was followed down on both sides. A lower path, or another reaction altogether, may exist.", "zero_point_terms": "They are harmonic, from the vibrations of 8 atoms at and around the reacting bonds, with all the others held. Each is for r²SCAN+rVV10's own states, and needn't suit a method whose value is between others."}, "known_errors": ["This sort of step missed our check against measurements. Against 6 measured barriers to the desorption of H₂ from Si, Ge and diamond, and of HCl and HBr from Ge, with zero-point terms added and the lowest of our mechanisms for each, r²SCAN+rVV10 was off by 0.33 eV on average (15% of their mean size), and too high in 4. On the same structures the error was 0.34 eV (15%) in HSE06-D3(BJ), 0.43 eV (19%) in rev-vdW-DF2, 0.49 eV (21%) in RPBE. Of 8 differences over 0.3 eV between those cases, r²SCAN+rVV10 had the right sign in 8, and was off by 0.63 eV (39%) on average. Most of the references rest on desorption peaks with an assumed prefactor, and are uncertain by about 15%. The largest misses, on diamond, are each for one mechanism. ", "In 94 random steps of this kind, a second search with two to four times the tries found a path more than 0.1 eV lower, or one with no barrier, in 6, where barriers averaged 1.0 eV. Six slower ones hadn't ended, and neither search can find a mechanism that wasn't among its routes.", "On our structures, mostly of non-metals, VASP's single points repeated 133 of r²SCAN+rVV10's barriers to 0.008 eV on average (1% of their mean size), and 159 reaction energies to 0.012 eV (1%). A finer k-mesh moved such values by under 0.01 eV on average (under 1%), and by 0.17 eV at most.", "Energies are electronic ones, extrapolated to no smearing, with no zero-point, thermal or entropy terms and no spin–orbit coupling. They hold for this slab and coverage, and the slab's size wasn't varied for this case."], "reacting_bonds": {"site_and_mechanism": "the two groups join and leave", "bonds_to_form": ["H159–H160"], "bonds_to_break": ["Si11–H159", "Si12–H160"], "pairs_that_the_search_drew_together": ["Si11–H160"]}, "outcome": "One saddle was found on the path.", "values": [{"quantity": "barrier", "definition": "The energy of the saddle less that of the surface before the step.", "eV": {"r²SCAN+rVV10": 2.68, "HSE06-D3(BJ)": 2.64, "rev-vdW-DF2": 2.51, "RPBE": 2.53}, "agreement": "The slab's 3 methods with dispersion span 0.17 eV, or 6% of r²SCAN+rVV10's value.", "zero_point_term_to_add_eV": {"r²SCAN+rVV10": -0.1}}, {"quantity": "reverse barrier", "definition": "The energy of the saddle less that of the path's end.", "eV": {"r²SCAN+rVV10": 0.52, "HSE06-D3(BJ)": 0.54, "rev-vdW-DF2": 0.63, "RPBE": 0.69}, "agreement": "The slab's 3 methods with dispersion span 0.11 eV, or 21% of r²SCAN+rVV10's value.", "zero_point_term_to_add_eV": {"r²SCAN+rVV10": 0.01}}, {"quantity": "reaction energy", "definition": "The energy of the products apart less that of the surface before the step. It's negative where the step releases energy. The surface after is the lowest of 3 relaxed forms.", "eV": {"r²SCAN+rVV10": 2.21, "HSE06-D3(BJ)": 2.19, "rev-vdW-DF2": 1.95, "RPBE": 1.82}, "agreement": "The slab's 3 methods with dispersion agree on the sign, and span 0.26 eV, or 12% of r²SCAN+rVV10's value. RPBE, without dispersion, has the same sign as r²SCAN+rVV10.", "zero_point_term_to_add_eV": {"r²SCAN+rVV10": -0.16}}, {"quantity": "reaction energy before anything leaves", "definition": "The energy of the path's end less that of the surface before the step.", "eV": {"r²SCAN+rVV10": 2.16, "HSE06-D3(BJ)": 2.11, "rev-vdW-DF2": 1.89, "RPBE": 1.84}, "agreement": "The slab's 3 methods with dispersion agree on the sign, and span 0.27 eV, or 13% of r²SCAN+rVV10's value. RPBE, without dispersion, has the same sign as r²SCAN+rVV10.", "zero_point_term_to_add_eV": {"r²SCAN+rVV10": -0.11}}, {"quantity": "desorption energy of what leaves", "definition": "The energy of the products apart less that of the path's end. It includes the surface's relaxation afterwards, and no barrier to it was searched for.", "eV": {"r²SCAN+rVV10": 0.05, "HSE06-D3(BJ)": 0.08, "rev-vdW-DF2": 0.06, "RPBE": -0.02}, "agreement": "The slab's 3 methods with dispersion agree on the sign, and span 0.03 eV.", "zero_point_term_to_add_eV": {"r²SCAN+rVV10": -0.05}}], "rate_constants": {"about": "log₁₀ of rates in s⁻¹ over one saddle at one site, by harmonic transition-state theory. Each takes its method's energies, and r²SCAN+rVV10's quantum vibrations of the atoms that the zero-point terms cover, with those under 50 cm⁻¹ raised to that. The spread is that of the methods with dispersion. It isn't the whole error, since tunnelling, other paths, anharmonic motion and the other atoms' entropy are left out. None is given where a barrier is too low for the theory, or from a molecule that the method binds by under 3kT. They haven't been checked against measurements, and aren't rates of growth or etching.", "tables": [{"of": "From the surface before the step over the saddle.", "rates": [{"celsius": 400, "log10_per_second": {"r²SCAN+rVV10": -6.2, "HSE06-D3(BJ)": -5.9, "rev-vdW-DF2": -4.9, "RPBE": -5.0}, "spread_in_decades": 1.3}, {"celsius": 600, "log10_per_second": {"r²SCAN+rVV10": -1.7, "HSE06-D3(BJ)": -1.5, "rev-vdW-DF2": -0.7, "RPBE": -0.8}, "spread_in_decades": 1.0}, {"celsius": 800, "log10_per_second": {"r²SCAN+rVV10": 1.2, "HSE06-D3(BJ)": 1.3, "rev-vdW-DF2": 2.0, "RPBE": 1.9}, "spread_in_decades": 0.8}, {"celsius": 1000, "log10_per_second": {"r²SCAN+rVV10": 3.1, "HSE06-D3(BJ)": 3.3, "rev-vdW-DF2": 3.8, "RPBE": 3.7}, "spread_in_decades": 0.7}]}]}, "notes": ["HSE06-D3(BJ)'s values are less sure, since the program warned of the path's end and the surface after the step (dispersion reference change)."], "states": {"about": "All of these are r²SCAN+rVV10's, unless a key names another method. An atom's number is its place in the cell, and a bonded neighbour is any atom within about 1.3 times the sum of the covalent radii, which at a saddle can be a mere contact. Energies count from the surface before the step, with any arriving gas far away. An imaginary wavenumber is from DFT's curvature along a direction that the optimiser's model gave, so its size is a lower limit. Stiff vibrations are the harmonic ones above 1300 cm⁻¹, of the atoms around the reacting bonds alone. Bader's charges are left out where their basins were doubtful, and on a slab with covalent bonds between like atoms, where their signs can mislead. Löwdin's are on another scale, and are too positive by the electrons that their orbitals miss, as their mean shows. A slab's gap and edges are those of the whole thin slab at its k-points, surface states and underside included, so they aren't the material's own. Those points omit Γ, so they can overstate even the slab's gap, and serve only to compare states. Where a molecule has no bound empty level, its LUMO is a state of its box. The dipole is the whole cell's, and is positive where its positive end is on top.", "in_order": [{"state": "the surface before the step", "is": "a minimum", "energy_eV": 0.0, "lengths_Å": {"H159–H160": 3.48, "Si11–H159": 1.49, "Si12–H160": 1.49, "Si11–H160": 3.26}, "stiff_vibrations_per_cm": [2153, 2160], "bonded_neighbours_Å": {"Si11": "H159 1.49, Si23 2.34, Si27 2.34, Si12 2.41", "Si12": "H160 1.49, Si28 2.35, Si24 2.36, Si11 2.41", "H159": "Si11 1.49", "H160": "Si12 1.49"}, "loewdin_charges_e": {"Si11": 0.15, "Si12": 0.15, "H159": -0.04, "H160": -0.04, "mean of all atoms": 0.04}, "gap_eV": {"r²SCAN+rVV10": 1.99, "HSE06-D3(BJ)": 2.44}, "band_edges_from_the_vacuum_eV": {"r²SCAN+rVV10": {"highest_filled": -5.36, "lowest_empty": -3.37}, "HSE06-D3(BJ)": {"highest_filled": -5.61, "lowest_empty": -3.17}}, "dipole_e_Å": 0.21}, {"state": "the path's start", "is": "a minimum", "energy_eV": 0.0, "lengths_Å": {"H159–H160": 3.47, "Si11–H159": 1.49, "Si12–H160": 1.49, "Si11–H160": 3.25}}, {"state": "the saddle", "is": "a saddle", "energy_eV": 2.68, "lengths_Å": {"H159–H160": 0.96, "Si11–H159": 1.69, "Si12–H160": 2.1, "Si11–H160": 1.74}, "angles_deg": {"Si11–H159–H160": 76, "Si12–H160–H159": 148}, "imaginary_wavenumber_per_cm": 846, "stiff_vibrations_per_cm": [1432, 1871], "bonded_neighbours_Å": {"Si11": "H159 1.69, H160 1.74, Si27 2.32, Si23 2.32, Si12 2.42", "Si12": "Si28 2.38, Si24 2.39, Si11 2.42", "H159": "H160 0.96, Si11 1.69", "H160": "H159 0.96, Si11 1.74"}, "loewdin_charges_e": {"Si11": 0.26, "Si12": -0.22, "H159": 0.04, "H160": 0.15, "mean of all atoms": 0.04}, "gap_eV": {"r²SCAN+rVV10": 1.7, "HSE06-D3(BJ)": 2.1}, "dipole_e_Å": 0.24}, {"state": "the path's end", "is": "a minimum", "energy_eV": 2.16, "lengths_Å": {"H159–H160": 0.74, "Si11–H159": 3.18, "Si12–H160": 3.99, "Si11–H160": 3.06}, "stiff_vibrations_per_cm": [4381], "bonded_neighbours_Å": {"Si11": "Si27 2.31, Si23 2.31, Si12 2.31", "Si12": "Si11 2.31, Si28 2.38, Si24 2.39", "H159": "H160 0.74", "H160": "H159 0.74"}, "loewdin_charges_e": {"Si11": 0.24, "Si12": -0.16, "H159": 0.04, "H160": 0.04, "mean of all atoms": 0.04}, "gap_eV": {"r²SCAN+rVV10": 1.26, "HSE06-D3(BJ)": 1.65}, "dipole_e_Å": 0.17}, {"state": "the surface after the step", "is": "a minimum", "bonded_neighbours_Å": {"Si11": "Si12 2.31, Si27 2.31, Si23 2.31", "Si12": "Si11 2.31, Si28 2.38, Si24 2.39"}, "loewdin_charges_e": {"Si11": 0.23, "Si12": -0.15, "mean of all atoms": 0.04}, "gap_eV": {"r²SCAN+rVV10": 1.19, "HSE06-D3(BJ)": 1.58}, "band_edges_from_the_vacuum_eV": {"r²SCAN+rVV10": {"highest_filled": -5.14, "lowest_empty": -3.95}, "HSE06-D3(BJ)": {"highest_filled": -5.33, "lowest_empty": -3.74}}, "dipole_e_Å": 0.15}, {"state": "the leaving gas", "is": "a molecule of H₂", "lengths_Å": {"H159–H160": 0.74}, "stiff_vibrations_per_cm": [4429], "bonded_neighbours_Å": {"H159": "H160 0.74", "H160": "H159 0.74"}, "loewdin_charges_e": {"H159": 0.04, "H160": 0.04, "mean of all atoms": 0.04}, "homo_lumo_gap_eV": {"r²SCAN+rVV10": 10.91, "HSE06-D3(BJ)": 11.49}}]}, "structures": {"about": "Positions in Å of the reacting groups and the atoms that hold them, with the vacuum along +z. The slab is periodic in its plane, so two bonded atoms may be printed a cell apart. The minima and saddles are r²SCAN+rVV10's.", "the path's start": "Si11 8.41 7.74 14.98; Si12 10.81 7.70 14.99; Si23 7.77 5.85 13.77; Si24 11.44 5.77 13.78; Si27 7.80 9.64 13.76; Si28 11.43 9.61 13.76; H159 7.87 7.74 16.38; H160 11.34 7.71 16.39", "the saddle": "Si11 8.61 7.74 14.65; Si12 10.96 7.70 15.21; Si23 7.77 5.78 13.73; Si24 11.43 5.82 13.80; Si27 7.80 9.71 13.72; Si28 11.42 9.56 13.80; H159 8.20 7.73 16.28; H160 9.16 7.71 16.29", "the path's end": "Si11 8.77 7.75 14.52; Si12 10.98 7.69 15.22; Si23 7.77 5.81 13.75; Si24 11.43 5.83 13.81; Si27 7.79 9.69 13.76; Si28 11.42 9.56 13.80; H159 6.90 7.67 17.09; H160 7.60 7.67 17.34"}, "run_times": ["relaxations with the learned potential PET-MAD and D3(BJ) (160 atoms): 39 s on 8 vCPUs (AMD EPYC).", "search for the step's paths with the learned potential PET-MAD and D3(BJ) (160 atoms): 1,438 s on 16 vCPUs (Intel Xeon).", "r²SCAN+rVV10 relaxation in our DFT code, with the learned potential PET-MAD choosing the steps, 4 runs (158 to 160 atoms): 71 to 92 s each on 16 vCPUs (AMD EPYC).", "r²SCAN+rVV10 single point in our DFT code, with a search for lower electronic states, 8 runs (158 to 160 atoms): 142 to 336 s each on 16 vCPUs (AMD EPYC).", "r²SCAN+rVV10 search for saddles and their ends in our DFT code, with the learned potential PET-MAD choosing the steps (160 atoms): 2,093 s on 16 vCPUs (AMD EPYC).", "r²SCAN+rVV10 relaxation of a molecule in our DFT code, with the learned potential PET-MAD choosing the steps (2 atoms): 22 s on 8 vCPUs (Intel Xeon).", "r²SCAN+rVV10 single point of a molecule in our DFT code, with a search for lower electronic states (2 atoms): 33 s on 8 vCPUs (Intel Xeon).", "rev-vdW-DF2 single point of a molecule in our DFT code, with a search for lower electronic states (2 atoms): 10 s on 8 vCPUs (Intel Xeon).", "RPBE single point of a molecule in our DFT code, with a search for lower electronic states (2 atoms): 9 s on 8 vCPUs (AMD EPYC).", "HSE06-D3(BJ) single point of a molecule in our DFT code, with a search for lower electronic states (2 atoms): 32 s on 8 vCPUs (Intel Xeon).", "rev-vdW-DF2 single point in our DFT code, with a search for lower electronic states (160 atoms): 97 s on 16 vCPUs (AMD EPYC).", "RPBE single point in our DFT code, with a search for lower electronic states (160 atoms): 77 s on 16 vCPUs (AMD EPYC).", "HSE06-D3(BJ) single point in our DFT code, with a search for lower electronic states (160 atoms): 23 s on one H200.", "rev-vdW-DF2 single points on 3 structures in our DFT code, with a search for lower electronic states (160 atoms): 327 s on 16 vCPUs (AMD EPYC).", "RPBE single points on 3 structures in our DFT code, with a search for lower electronic states (160 atoms): 206 s on 16 vCPUs (AMD EPYC).", "HSE06-D3(BJ) single points on 3 structures in our DFT code, with a search for lower electronic states (160 atoms): 91 s on one H200.", "r²SCAN+rVV10 force constants by finite differences in our DFT code, 4 runs (158 to 160 atoms): 570 to 1,226 s each on 16 vCPUs (AMD EPYC, Intel Xeon).", "r²SCAN+rVV10 force constants by finite differences in our DFT code (2 atoms): 37 s on 8 vCPUs (AMD EPYC)."]}